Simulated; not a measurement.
{"formula": "Al6Am4O12Se", "space_group": "I-43m", "property": "relaxed structure and formation energy", "method": {"name": "r²SCAN", "program": "dft", "known_error": "On compounds of Pa to Cm in our tests, with or without rVV10, it missed over 50 measured formation enthalpies by 0.07 to 0.08 eV per atom and 147 volumes by 2.2% on average."}, "notes": ["DFT took every step of the relaxation. No distortion of lower symmetry was looked for, except any that an order of spins or orbitals brings, so the crystal may be unstable against one.", "The values with spin–orbit coupling rest on a further run, with no atom moved and the spins started along c. All the others leave it out. With Pa to Cm we haven't tested the coupling's effect on the formation energy against measurement, and it can differ much between functionals and between programs.", "The hull is built from a list of measured and predicted phases of these elements, in the same method. Most of those were relaxed by a learned potential and then loosely by DFT, which in a few left the potential's cell as it was.", "In our tests the cohesive energies of Th to Cm missed by up to 1 eV per atom.", "The density takes Am's mass number as 243.", "Our list of phases has no other structure of this formula, so none was compared.", "Nearly all the compounds of Am from which the hull is built are copies of like elements' compounds, so a missing competing phase is likelier than usual.", "A partly filled 5f shell has several states in r²SCAN, and a calculation can end in one that is up to 0.1 eV per atom above the lowest, with another gap and another ranking of the magnetic orders. In our tests against measurement, r²SCAN bound trivalent americium too weakly, by about 0.8 eV for each Am atom, and tetravalent by 0.4. So it can make americium divalent where it really isn't.", "The moments on americium are the spins alone, without the orbital moment. In trivalent americium, the usual kind, the orbital moment cancels the spin, so americium may really have no moment.", "Americium has no stable isotope, so this crystal is radioactive.", "Its gap is called direct or indirect in the zone of the magnetic cell, which is twice as large as the crystal's primitive cell and folds its bands. r²SCAN puts the filled 5f levels of americium too high and the empty ones too low, so the real gap may be much wider than r²SCAN's, as it was by 1.5 to 2 eV in our tests of three dioxides.", "Its band edges weren't searched for again with spin–orbit coupling, so its gap with that may be too wide. Its two gaps alone don't show whether spin–orbit coupling has inverted the bands.", "With spin–orbit coupling a gap in r²SCAN is usually too narrow, unless the bands are inverted, so it needn't be nearer the real one than the gap without.", "r²SCAN can choose the wrong magnetic order, or give one to a crystal that really has none."], "structure": {"cell": {"a": 9.277}, "sites": [["Al", "12d", 0.25, 0.5, 0], ["Am", "8c", 0.1853, 0.1853, 0.1853], ["O", "24g", 0.1495, 0.1495, 0.4435], ["Se", "2a", 0, 0, 0]], "relaxed_in": "r²SCAN", "before_relaxation": {"source": "a guess, made by putting other elements into another crystal's structure, with its cell estimated from like compounds, by learned potentials and a fit to DFT's volumes", "space_group": "I-43m", "cell": {"a": 9.285}, "sites": [["Al", "12d", 0.25, 0.5, 0], ["Am", "8c", 0.1886, 0.1886, 0.1886], ["O", "24g", 0.1526, 0.1526, 0.4495], ["Se", "2a", 0, 0, 0]]}}, "values": {"formation_energy_eV_per_atom": -3.083, "energy_above_hull_meV_per_atom": 9, "cohesive_energy_eV_per_atom": 6.01, "band_gap_eV": 0.53, "gap_is_direct": true, "least_direct_gap_eV": 0.53, "density_g_per_cm3": 5.84, "volume_Å3_per_atom": 17.36, "magnetic_order": "antiferromagnetic", "kind_of_order_is_decided_in_this_method": true, "net_moment_μB_per_formula_unit": 0.0, "formation_energy_with_spin_orbit_eV_per_atom": -3.054, "band_gap_with_spin_orbit_eV": 0.25, "dimensions_of_bonding": 3, "is_polar": false, "nearest_neighbours_Å": {"Al–O": 1.75, "Am–O": 2.44, "Am–Se": 2.98}, "neighbours": {"Al": "4 O at 1.75 Å [AlO₄ tetrahedron, angles 106 to 116°]", "Am": "6 O (3 at 2.44 and 3 at 3.12 Å) and 1 Se at 2.98 Å", "O": "2 Al at 1.75 Å (139° apart) and 2 Am at 2.44 and 3.12 Å", "Se": "4 Am at 2.98 Å"}, "shortest_distances_of_other_pairs_Å": {"Al–Al": 3.28, "Al–Am": 3.44}, "lowest_mixture_of_other_formulas": [{"formula": "Al12AmO19", "space_group": "P6_3mc", "share_of_atoms": 0.457, "formation_energy_eV_per_atom": -3.285, "structure_is_by_analogy": true}, {"formula": "Al2Am3O7", "space_group": "I4/mmm", "share_of_atoms": 0.429, "formation_energy_eV_per_atom": -3.251, "structure_is_by_analogy": true}, {"formula": "AmSe", "space_group": "Fm-3m", "share_of_atoms": 0.087, "formation_energy_eV_per_atom": -2.1, "structure_is_by_analogy": true}, {"formula": "AmAl2", "space_group": "Fd-3m", "share_of_atoms": 0.027, "formation_energy_eV_per_atom": -0.477, "structure_is_by_analogy": true}], "energy_above_that_mixture_meV_per_atom": 9}, "notes_on_the_results": {"notes": ["Through its 4 O, Al shares edges with 4 Am, and corners with 4 Al (Al–O–Al 139°). Through its 6 O and 1 Se, Am shares edges with 6 Al, and corners with 9 Am.", "The formation energy is relative to fcc Al, distorted double hcp Am (antiferromagnetic in r²SCAN, unlike the real metal), O₂ molecules and trigonal Se.", "The relaxed crystal is itself among the listed phases, one built by analogy with a form of Sr₄Al₆O₁₂Se."]}, "run_times": {"relaxation_and_ground_state": ["r²SCAN single point, 2 runs (23 atoms, spin-polarised): 19 s (3×3×3 k-mesh) and 24 s (4×4×4 k-mesh, light settings) on 4 vCPUs (AMD EPYC).", "r²SCAN single point, 7 runs (spin-polarised): from 24 s (23 atoms, 4×4×4 k-mesh, light settings) to 85 s (46 atoms, 108 k-points) on 16 vCPUs (Intel Xeon), summing to 5.1 min.", "r²SCAN relaxation (23 atoms, 5×5×5 k-mesh, spin-polarised, 7 steps): 1.9 min on 16 vCPUs (Intel Xeon).", "r²SCAN single point with band energies, 3 runs (46 atoms, spin-polarised): from 55 s (3×3×3 k-mesh, bands at 6 k-points) to 2.0 min (108 k-points, bands at 14 k-points) on 16 vCPUs (Intel Xeon), summing to 4.2 min.", "r²SCAN+SOC single point with band energies (46 atoms, 3×3×3 k-mesh, bands at 6 k-points): 12 min on 16 vCPUs (Intel Xeon).", "Together these used 6.2 vCPU-hours."]}}